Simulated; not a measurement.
{"formula": "CoNiSi4", "space_group": "R-3m", "property": "plasma frequency and Fermi velocity", "method": {"name": "r²SCAN", "program": "The DFT code and BoltzTraP2 26.3.1", "known_error": "In our tests on 28 metals, its plasma frequencies missed the measured ones by 13% in the median and were mostly too high, most of all in the magnets Fe and FeSn, at 1.7 and 2.6 times the measured."}, "notes": ["BoltzTraP2 interpolated the bands from 290 irreducible k-points. The sums over the Fermi surface are at 300 K, without spin–orbit coupling. The plasma frequency is Drude's, unscreened. All electrons are taken to have one mean free path λ, which isn't calculated. Correlations that make electrons heavier are left out."], "values": {"plasma_frequency_eV": 5.72, "rms_fermi_velocity_1e5_m_per_s": 9.6, "resistivity_times_mean_free_path_1e-16_ohm_m2": 14.8, "lowest_plasma_frequency_eV": 5.53, "highest_plasma_frequency_eV": 5.82, "resistivity_times_mean_free_path_along_best_axis_1e-16_ohm_m2": 14.2, "resistivity_times_mean_free_path_along_worst_axis_1e-16_ohm_m2": 15.9}, "structure": {"cell": {"a": 3.772, "c": 18.473}, "sites": [["Co", "3a", 0, 0, 0], ["Ni", "3b", 0, 0, 0.5], ["Si", "6c", 0, 0, 0.1232], ["Si", "6c", 0, 0, 0.373]], "relaxed_in": "r²SCAN", "starting_structure": "a calculated one from the Materials Project"}, "ground_state": {"method": "r²SCAN", "program": "dft", "energy_above_hull_meV_per_atom": 0, "magnetic_order": "none"}, "notes_on_the_results": {"notes": ["The plasma frequency is 5.82 eV in the ab plane and 5.53 along c, with a root mean square of 5.72.", "The resistivity times λ is 14.2 × 10⁻¹⁶ Ω m² in the ab plane and 15.9 along c, with a harmonic mean of 14.8."]}, "run_times": {"this_property": ["r²SCAN single point with band energies, 3 runs (6 atoms, 784 k-points): from 7 s (bands at 98 k-points) to 12 s (bands at 320 k-points) on 4 vCPUs (AMD EPYC), summing to 30 s.", "BoltzTraP2, band interpolation and Boltzmann transport, 2 runs (6 atoms, 4 bands): 7 s (98 irreducible k-points) and 7 s (290 irreducible k-points) on 4 vCPUs (AMD EPYC).", "Together these used 2.9 vCPU-minutes."]}}